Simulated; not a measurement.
{"formula": "Ca2Pt3AgGa4", "space_group": "P-4m2", "property": "optical response and colour of a metal", "method": {"name": "r²SCAN", "program": "dft", "known_error": "In our tests on 21 metals, its reflectance near 633 nm missed the measured one by 4 percentage points in the median, but by 19 to 28 in copper, TiN and AuAl₂, and in an earlier test by 38 in VN."}, "notes": ["The spectrum is that of independent particles, without local fields or spin–orbit coupling. The free electrons' damping isn't calculated, but taken as 0.1 eV. The transitions between bands are smeared by 0.1 eV, and their lifetimes, which would smooth peaks and dips, are left out.", "A reflectance is a flat surface's at normal incidence, and the colour is that of its mirror reflection in daylight. They and ε are means over polarisations. The film is free-standing and has that mean ε, and the sunlight is AM1.5G. The sphere is far smaller than the wavelength, and a value for a range is a mean over photon energy.", "The lowest plasmon is taken as the first energy at which ε₁ rises through zero with an ε₂ under 2, or under 5 if that zero is sharp. The strongest peak of energy loss can lie far higher. Over 8 eV ε₁ often grazes zero, so the plasmon can be many eV wide, and another zero could have counted. Its energy hasn't been tested against measurement."], "structure": {"cell": {"a": 4.278, "c": 10.461}, "sites": [["Ca", "2g", 0, 0.5, 0.2537], ["Pt", "1a", 0, 0, 0], ["Pt", "2g", 0, 0.5, 0.6308], ["Ag", "1b", 0.5, 0.5, 0], ["Ga", "1c", 0.5, 0.5, 0.5], ["Ga", "1d", 0, 0, 0.5], ["Ga", "2g", 0, 0.5, 0.8659]], "relaxed_in": "r²SCAN", "starting_structure": "a calculated one from the Alexandria database"}, "values": {"unscreened_plasma_energy_of_free_electrons_eV": 4.76, "least_unscreened_plasma_energy_over_polarisations_eV": 3.8, "polarisation_of_plasmon_and_onset": "across c", "lowest_plasmon_eV": 12.24, "interband_onset_eV": null, "reflectance_percent": {"450 nm": 59, "550 nm": 66, "633 nm": 70, "650 nm": 71}, "permittivity_at_633_nm": {"ε1": -13, "ε2": 12}, "interband_ε2": {"0.5 eV": 110, "0.75 eV": 62, "1 eV": 42, "1.25 eV": 28, "1.5 eV": 21, "2 eV": 12, "3 eV": 5.4, "5 eV": 6.2}, "plasmonic_quality_−ε1/ε2_at_633_nm": 1.0, "colour_CIELAB": {"L*": 85, "a*": 1, "b*": 6, "C*": 6}, "sunlight_absorbed_by_an_opaque_piece_percent": 29, "daylight_through_a_10_nm_film_percent": 36, "width_of_hyperbolic_range_eV": 0.0, "absorption_of_a_small_sphere_in_water_um2_per_um3": {"400 to 700 nm": 29, "700 to 1350 nm": 3.8}, "mean_interband_ε2_from_800_to_2500_nm": 47}, "ground_state": {"method": "r²SCAN", "program": "dft", "energy_above_hull_meV_per_atom": 25, "magnetic_order": "none"}, "notes_on_the_results": {"notes": ["The free electrons' plasma energy is 4.76 eV (5.2 across c and 3.8 along c). The plasmon is given for light polarised across c, where the crystal conducts best. That polarisation's ε₁ first rises through zero at 4.32 eV, but with an ε₂ of 4.4 that is too damped to count as a plasmon. With such a loss a zero counts only if its width is under a fifth of its energy, and this one's width is 1.77 eV. The lowest zero that is sharp, or has little loss, is the plasmon at 12.24 eV.", "Up to 8 eV, the mean ε₂ of the transitions between bands has a local peak of 6.3 at 4.9 eV. For light polarised across c, the ε₂ of the transitions between bands is already over 1 at 0.3 eV, the lowest energy that is looked at, so no onset is given. A clear window, in which it stays under 1 just above the plasmon, is looked for only where the plasmon lies under 5 eV.", "At 633 nm, by axis, ε is −9.2 + 11i across c and −20 + 14i along c. Depending on the polarisation, it reflects 65% across c and 78% along c, a contrast of 13 points.", "Between 0.5 and 5 eV, a small sphere of it in water absorbs with its most prominent peak at 3.04 eV, where its cross-section for each volume is 65 μm² per μm³ and ε is −2.9 + 3.4i for the polarisation that absorbs most. The sphere's plasmon needs ε₁ near −3.5 and a small ε₂.", "From 4.70 eV to 5.32 eV, ε₁ is negative for one polarisation and positive for another, and that is the widest of several such stretches. But to count as hyperbolic it has to be larger in size than ε₂ in both, and no such range is 0.05 eV wide. Within that stretch it comes nearest at 4.93 eV, where ε is 0.79 + 6.2i across c and −0.87 + 6.7i along c."]}, "run_times": {"this_property": ["r²SCAN single point with independent-particle optics (10 atoms, 294 k-points, 147-point k-mesh for the optics, 159 bands, k·p interpolation between the k-points): 2.5 min on 4 vCPUs (AMD EPYC)."]}}